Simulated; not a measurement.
{"formula": "KMgF3", "space_group": "Pm-3m", "property": "large polarons", "method": {"name": "r²SCAN, by Fröhlich's model and Feynman's solution of it, from the band masses, the Born charges and the vibrations at Γ", "program": "dft", "known_error": "In our tests on six simple semiconductors and halides, the electrons' coupling lay within 20% of the value that follows from measurements in five (listed by Devreese, arXiv:cond-mat/0004497) and was half of it in CuCl (whose measured phonon we took from memory), and holes, edges of d or f bands and compounds of Pb, Bi or Po weren't tested."}, "notes": ["Masses are in electron masses, at the polar phonons' energy from each band edge, and α is the Fröhlich coupling. The model leaves out short-range forces, which can trap a carrier whatever its α.", "The remaining notes are on the crystal's structure and ground state.", "The gap of a halide in r²SCAN is typically 25 to 35% too narrow, by our tests."], "caution": "Some of these results are doubtful; see the notes after them.", "structure": {"cell": {"a": 3.981}, "sites": [["K", "1a", 0, 0, 0], ["Mg", "1b", 0.5, 0.5, 0.5], ["F", "3c", 0, 0.5, 0.5]], "relaxed_in": "r²SCAN", "starting_structure": "a measured one from the Crystallography Open Database"}, "values": {"electron_frohlich_coupling": 3.98, "electron_polaron_binding_meV": 215, "electron_polaron_mass_m_e": 1.3, "hole_frohlich_coupling": 10.7, "hole_polaron_binding_meV": null, "hole_polaron_mass_m_e": null, "mean_longitudinal_polar_phonon_meV": 51}, "ground_state": {"method": "r²SCAN", "program": "dft", "energy_above_hull_meV_per_atom": 0, "magnetic_order": "none"}, "notes_on_the_results": {"notes": ["ε∞ is 2.03 and ε₀ is 6.15, and 1/ε∞ − 1/ε₀, as a mean over directions, is 0.331. The longitudinal polar modes that screen most lie between 24 and 70 meV.", "Electrons, at Γ: the conductivity mass is 0.52, and α uses ⟨√m⟩² = 0.52. Summed over the polar modes, α is 3.98, and with a mean phonon of 51 meV the length √(ħ/2mω) is 12.0 Å. The polaron is bound by 215 meV, and its mass is 1.3.", "Holes, at R: the conductivity mass is 3.6, and α uses ⟨√m⟩² = 3.8, over 3 bands. Summed over the polar modes, α is 10.68, and with a mean phonon of 51 meV the length √(ħ/2mω) is 4.5 Å. The polaron is bound by 766 meV, and its mass is 830. The bands' mixing, which is left out, would make the polaron heavier. By direction and band, the masses run from about 1.7 to 33 or more, so one mass stands for them only roughly. The polaron's binding and mass count as no value, since so strongly coupled a carrier may well trap itself and hop, which a large polaron's model doesn't describe."]}, "run_times": {"this_property": ["r²SCAN DFPT Γ-point phonons, permittivity and Born charges with their ground state (5 atoms, 128 k-points, further k-points of its own for the field's response): 13 s on 4 vCPUs (AMD EPYC).", "r²SCAN single point with band energies, 2 runs (5 atoms, 128 k-points, bands at 49 k-points): 5 s each on 4 vCPUs (AMD EPYC).", "Together these used 92 vCPU-seconds."]}}